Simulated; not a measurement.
{"formula": "Li8N2Te", "space_group": "I4_1md", "property": "point defect", "of": {"defect": "Li vacancy", "site": ["Li", "16c", 0.1861, 0.2456, 0.5476]}, "method": {"name": "r²SCAN supercell at one k-point, searched from several starting structures in PBEsol, corrected for its size, and set against HSE06's band edges", "program": "VASP 6.6.1, with our DFT code for the band edges and the permittivity, and pydefect 0.10.1 for the correction", "known_error": "This sort of defect wasn't checked systematically, but donors' levels deeper than 0.1 eV were 0.4 eV from measured ones on average, and anion vacancies' 0.6 eV, and localised holes were up to 0.8 eV too deep; formation energies were 0.5 eV off for Schottky and Frenkel pairs, nearly all in halides, and a like calculation of neutral oxygen vacancies was 0.8 eV off."}, "notes": ["The remaining notes are on the crystal's structure and ground state.", "The gap in r²SCAN is typically 20 to 30% too narrow, by our tests."], "caution": "Some of these results are doubtful; see the notes after them.", "structure": {"cell": {"a": 7.167, "c": 10.191}, "sites": [["Li", "4a", 0, 0, 0], ["Li", "4a", 0, 0, 0.4178], ["Li", "8b", 0, 0.1542, 0.1845], ["Li", "16c", 0.1861, 0.2456, 0.5476], ["N", "8b", 0, 0.269, 0.3759], ["Te", "4a", 0, 0, 0.7296]], "relaxed_in": "r²SCAN", "starting_structure": "a calculated one from the Materials Project"}, "values": {"host_band_gap_eV": 3.39, "stable_charges": [0, -1], "further_charges_may_be_stable": true, "transition_levels": [{"charges": "0/-1", "above_valence_band_eV": 0.65, "below_conduction_band_eV": 2.74, "kind": "hole localised at the defect"}], "formation_energy_with_fermi_level_at_valence_band_top_eV": {"0": 1.15, "-1": 1.8}, "formation_energy_with_fermi_level_in_mid_gap_eV": 0.1, "growth_for_these_energies": {"favours_the_defect": "most", "chemical_potentials_from_elements_at_0_K_eV": {"Li": -0.3}, "in_equilibrium_with": ["N₂ gas at 1000 K and 1 bar", "solid Li₂Te from the Materials Project"]}, "opposite_growth": {"chemical_potentials_from_elements_at_0_K_eV": {"Li": 0.0}, "in_equilibrium_with": ["elemental Li"], "adds_to_formation_energy_eV": 0.3}, "unpaired_electrons": {"0": 1, "-1": 0}, "capture_of_a_carrier": {"charge_before": 0, "captures": "electron", "zero_phonon_line_eV": 2.74, "relaxation_energy_eV": 0.45, "mean_phonon_energy_meV": 65, "huang_rhys_factor": 7.0, "classical_barrier_to_nonradiative_capture_eV": 2.89, "emission_peak_if_radiative_eV": 2.29, "emission_width_at_300_K_eV": 0.44}}, "ground_state": {"method": "r²SCAN", "program": "our DFT code", "energy_above_hull_meV_per_atom": 0, "magnetic_order": "none"}, "notes_on_the_results": {"notes": ["Charges from +1 to −1 were calculated, in a supercell of 88 atoms whose images lie 10.1 Å apart. There, at one mean-value k-point, away from Γ, VASP relaxed eleven defect structures with PBEsol, and then, with r²SCAN, the best at each charge that the defect held. A relaxation stops, often at its first step in the second functional, once it is predicted to gain under 4 meV more in the first or 8 meV in the second, and that gain is counted. One that runs out of steps may have up to 50 meV left. The size correction (after Kumagai and Oba) uses a static permittivity of 14.9 to 15.2 by axis. Of three sites it is on the one that is lowest at a charge of −1, by 0.00 and 0.98 eV in PBEsol. Its other charges were started only there, and on another site its levels may differ. Of the four sites that Li has, only three were calculated.", "Aligned by the mean electrostatic potential, HSE06's valence-band top lies 0.53 eV below r²SCAN's, and its conduction-band bottom 0.10 eV below r²SCAN's, whose gap is 2.96 eV with the supercell's settings. These values leave out spin–orbit coupling, which narrows the ground state's gap by 0.04 eV. Unless it is said below, a deep level stays put while those edges move, so its depth changes by that edge's shift.", "At the level (0/−1) the hole is localised on a single N (one with 8 Li neighbours). Its energy is taken from the orbital that it empties, in the distorted cell with that orbital filled, since r²SCAN would spread it out, and moves with the valence-band top from r²SCAN to HSE06. It isn't known whether the defect can turn positive, since no starting structure put a second hole into the first one's distortion.", "At a charge of −1, one Li atom nearby moves 1.6 Å, into the empty site (so that the vacancy is then on that atom's site), and then has 2 N at 1.98 to 2.02 Å. At a charge of 0 the defect has the localised hole. 46% of its orbital is on one N, with 17% on another N nearby. The first N's 8 bonds to Li, of 1.94 to 2.19 Å, lengthen by between 0.02 and 0.11 Å.", "At a charge of 0 the defect can capture an electron from the conduction-band bottom, which frees 2.74 eV. The atoms then move, by 1.2 amu^½ Å in mass-weighted distance, and give 0.45 eV to phonons, so the emission peaks at 2.29 eV. Of that relaxation, 0.19 eV is the correction for the cell's size, mostly for the ions' polarisation beyond it. The motion and its forces are only those within the cell. By the forces that set off that motion, the phonons' mean energy is 65 meV, and so the Huang–Rhys factor is 7.0. That makes the band 0.40 eV wide at half its height in the cold, and 0.44 eV at 300 K. The two states' parabolas cross 2.9 eV up, which is the classical barrier to capture without light. Any error in HSE06's gap passes into these energies. Stiff modes rule the phonons' mean energy, so the Huang–Rhys factor is a lower bound. In our tests in GaN, this method's emission peaks were 0.15 to 0.9 eV too low.", "By this method a hole also traps itself in the perfect crystal, by perhaps 0.24 eV, so no more than the rest of its depth binds it to the defect.", "N₂ is taken as no richer than at 1000 K and 1 bar, and all else is at 0 K. With the Fermi level less than 1.59 eV below the conduction-band bottom its energy is below zero, so it would form until it had pushed the Fermi level back.", "At a charge of −1 the vacancy has moved from the site that is named to a neighbouring one, which may be of another kind. Only the nearest neighbours are listed, so longer bonds may be left out. HSE06 often makes so wide a gap too narrow, by a few tenths of an eV or, in the widest, by over 2 eV, so levels may lie further from one edge or both than is given, and one just inside the true gap may be missed. The edges' error also passes into the formation energies of charged states, and of those with a shallow or localised carrier."]}, "run_times": {"this_property": ["Our DFT code, r²SCAN single point (22 atoms, 75 k-points): 12 s on 4 vCPUs (AMD EPYC).", "Our DFT code, HSE06 single point with band energies (22 atoms, 75 k-points, bands at 4 k-points): 1.8 min on 16 vCPUs (AMD EPYC).", "Our DFT code, r²SCAN single point with band energies (22 atoms, 75 k-points, bands at 4 k-points): 11 s on 4 vCPUs (AMD EPYC).", "Our DFT code, r²SCAN DFPT Γ-point phonons, permittivity and Born charges with their ground state (22 atoms, 75 k-points, further k-points of its own for the field's response): 39 s on 16 vCPUs (AMD EPYC).", "pydefect, finite-size charge corrections, 17 runs: 2 to 6 s each on 4 vCPUs (AMD EPYC), summing to 55 s.", "Its runs, timed or not, include those on the perfect crystal, and any on an element, but not those behind its hull of competing phases."]}}